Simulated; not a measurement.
{"formula": "ScSiSe3", "space_group": "R-3", "property": "point defect", "of": {"defect": "Cl on Se's site"}, "method": {"name": "r²SCAN+rVV10 supercell at one k-point, searched from several starting structures in PBEsol, corrected for its size, and set against HSE06's band edges", "program": "VASP 6.6.1, with our DFT code for the band edges and the permittivity, and pydefect 0.10.1 for the correction", "known_error": "Twenty donors' levels were 0.15 eV from measured ones on average, but the seven deeper than 0.1 eV were 0.4 off and the worst 1.4; formation energies were 0.5 eV off for Schottky and Frenkel pairs, nearly all in halides, and a like calculation of neutral oxygen vacancies was 0.8 eV off."}, "notes": ["Charges from +1 to −1 were calculated, in a supercell of 50 atoms whose images lie 10.0 Å apart. There, at one mean-value k-point, away from Γ, VASP relaxed twelve defect structures with PBEsol, and then, with r²SCAN+rVV10, the best at each charge that the defect held. A relaxation stops, often at its first step in the second functional, once it is predicted to gain under 4 meV more in the first or 8 meV in the second, and that gain is counted. One that runs out of steps may have up to 50 meV left. The size correction (after Kumagai and Oba) uses a static permittivity of 5.7 to 14.7 by axis.", "Only the nearest neighbours are listed, so longer bonds may be left out.", "The remaining notes are on the crystal's structure and ground state.", "The gap in r²SCAN+rVV10 is typically 20 to 30% too narrow, by our tests."], "values": {"host_band_gap_eV": 2.03, "stable_charges": [1, -1], "transition_levels": [{"charges": "+1/-1", "above_valence_band_eV": 1.76, "below_conduction_band_eV": 0.27}], "formation_energy_with_fermi_level_at_valence_band_top_eV": {"+1": -0.24, "-1": 3.28}, "formation_energy_with_fermi_level_in_mid_gap_eV": 0.78, "growth_for_these_energies": {"favours_the_defect": "most", "chemical_potentials_from_elements_at_0_K_eV": {"Cl": -2.08, "Se": -0.76}, "in_equilibrium_with": ["elemental Si", "solid ScCl₃ from the Materials Project"]}}, "structure": {"cell": {"a": 6.492, "c": 19.977}, "sites": [["Sc", "6c", 0, 0, 0.1664], ["Si", "6c", 0, 0, 0.4437], ["Se", "18f", -0.0004, 0.34, 0.5857]], "relaxed_in": "r²SCAN+rVV10", "starting_structure": "a guess, made by putting other elements into another crystal's structure, and relaxing or resizing it with learned potentials"}, "ground_state": {"method": "r²SCAN+rVV10", "program": "our DFT code", "energy_above_hull_meV_per_atom": 0, "magnetic_order": "none"}, "notes_on_the_results": {"notes": ["Aligned by the mean electrostatic potential, HSE06's valence-band top lies 0.28 eV below r²SCAN+rVV10's, and its conduction-band bottom 0.29 eV above r²SCAN+rVV10's, whose gap is 1.47 eV with the supercell's settings. Unless it is said below, a deep level stays put while those edges move, so its depth changes by that edge's shift.", "The level (+1/−1) takes more than one electron at once (negative U), and there the charge 0 lies 0.16 eV higher by a hydrogen-like estimate.", "At a charge of +1, it has 1 Si at 2.28 Å and 2 Sc at 2.81 Å, where Se had 1 Si at 2.29 Å and 2 Sc at 2.74 Å. At a charge of −1, it has 2 Sc at 2.50 to 2.54 Å, where Se had 1 Si at 2.29 Å and 2 Sc at 2.74 Å (of which 1 Si is now 3.44 Å away), and lies 0.4 Å off the site, and one Si atom has moved 1.1 Å away from the defect's site.", "Cl₂ is taken as no richer than at 1000 K and 1 bar, and all else is at 0 K. With the Fermi level less than 0.24 eV above the valence-band top its energy is below zero, so it would form until it had pushed the Fermi level back."]}, "run_times": {"this_property": ["Our DFT code, r²SCAN single point, 2 runs (10 atoms): 7 s (50 k-points) and 13 s (196 k-points) on 4 vCPUs (AMD EPYC).", "Our DFT code, r²SCAN single point with band energies, 4 runs (10 atoms): from 7 s (98 k-points, bands at 4 k-points) to 16 s (50 k-points, bands at 65 k-points) on 4 vCPUs (AMD EPYC), summing to 48 s.", "Our DFT code, HSE06 single point with band energies (10 atoms, 81 k-points, bands at 3 k-points): 13 min on 16 vCPUs (AMD EPYC).", "Our DFT code, r²SCAN DFPT Γ-point phonons, permittivity and Born charges with their ground state (10 atoms, 81 k-points, further k-points of its own for the field's response): 57 s on 16 vCPUs (AMD EPYC).", "pydefect, finite-size charge corrections, 12 runs: 2 to 3 s each on 4 vCPUs, summing to 33 s.", "Its runs, timed or not, include those on the perfect crystal, and any on an element, but not those behind its hull of competing phases."]}}